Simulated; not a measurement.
{"formula": "Ir2MnAl", "space_group": "Fm-3m", "property": "altermagnetism and spin splitting", "method": {"name": "r²SCAN", "program": "dft", "known_error": "Its classing of a given order agreed with a second analysis for all 137 antiferromagnets in our tests, so it is as sure as the calculated order and structure."}, "notes": ["In the calculated order, spins are opposed in half of the Mn–Mn pairs at 4.27 Å and in all at 6.03 Å. The real crystal's pattern can be another.", "The values leave out spin–orbit coupling.", "The remaining notes are on the crystal's structure and ground state.", "r²SCAN can give a metal moments that are too large, or that the real one lacks, and can choose the wrong order."], "caution": "The crystal's structure or ground state is in some doubt; see the notes after the results.", "structure": {"cell": {"a": 6.032}, "sites": [["Ir", "8c", 0.25, 0.25, 0.25], ["Mn", "4a", 0, 0, 0], ["Al", "4b", 0.5, 0.5, 0.5]], "relaxed_in": "r²SCAN", "starting_structure": "a calculated one from the Materials Project"}, "values": {"is_altermagnet": false, "largest_spin_moment_within_a_sphere_μB": 3.77}, "ground_state": {"method": "r²SCAN", "program": "dft", "energy_above_hull_meV_per_atom": 18, "magnetic_order": "antiferromagnetic"}, "notes_on_the_results": {"notes": ["It isn't an altermagnet, since a translation takes one spin's atoms to the other's, which makes the two spins' bands the same at every k-point. None of the orders that were searched is one.", "The remaining notes are on the crystal's structure and ground state.", "In its magnetic order, a distortion shifts atoms by up to 0.01 Å, which is averaged out in the structure that is given."]}}